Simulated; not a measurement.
{"formula": "GaVMo3S8", "space_group": "R3m", "property": "refractive index and optical absorption", "method": {"name": "r²SCAN by independent particles, moved to HSE06's gap, without excitons, local fields, phonons or spin–orbit coupling", "program": "dft", "known_error": "We have no test on magnets, and in our tests on 54 other crystals with direct gaps over 1.2 eV, it missed the refractive index measured below the gap by 3% on average."}, "notes": ["HSE06 can open a false gap in a magnetic chalcogenide, pnictide or intermetallic compound of V, Cr, Fe, Co or Ni that is really a metal, or make a real gap far too wide: in one of our tests three times the measured one.", "The onsets share the error of HSE06's gap. In our tests on 44 magnetic insulators of 3d metals, HSE06 missed the measured gap, mostly an edge of absorption, by 0.7 eV on average, and was usually too wide.", "Coordinates of k are in the reciprocal axes of the conventional cell.", "The remaining notes are on the crystal's structure and ground state.", "r²SCAN can choose the wrong magnetic order, or give one to a crystal that really has none."], "caution": "Some of these results are doubtful; see the notes after them.", "values": {"refractive_index_at_long_wavelengths": 3.81, "electronic_permittivity": 14.5, "refractive_index_at_589_nm": 3.56, "refractive_index_at_589_nm_by_polarisation": {"across c": 3.55, "along c": 3.68}, "birefringence_at_long_wavelengths": 0.387, "birefringence_at_589_nm": 0.126, "abbe_number": null, "onset_of_direct_absorption_at_1_per_μm_eV": 0.67, "onset_above_band_gap_eV": 0.0, "onset_of_direct_absorption_at_10_per_μm_eV": 0.7, "direct_absorption_at_589_nm_per_μm": 23, "efficiency_of_an_ideal_solar_cell_0.5_μm_thick_by_direct_absorption_percent": 14.0}, "structure": {"cell": {"a": 6.852, "c": 17.199}, "sites": [["Ga", "3a", 0, 0, 0], ["V", "3a", 0, 0, 0.3902], ["Mo", "9b", 0.1999, 0.8001, 0.2001], ["S", "3a", 0, 0, 0.1337], ["S", "3a", 0, 0, 0.6328], ["S", "9b", 0.1731, 0.8269, 0.4506], ["S", "9b", 0.1797, 0.8203, 0.9525]], "relaxed_in": "r²SCAN", "starting_structure": "a calculated one from the Alexandria database"}, "ground_state": {"method": "r²SCAN", "program": "dft", "energy_above_hull_meV_per_atom": 24, "magnetic_order": "ferromagnetic"}, "notes_on_the_results": {"notes": ["Every transition is moved up by 0.34 eV, which makes the least direct gap 0.67 eV, as in HSE06. That is also its band gap.", "The transition across r²SCAN's least direct gap, at a point near k = (0.31, 0.33, 0.23), is weak: its Kane energy 2|p|²/m is 0.15 eV, as a mean over polarisations (0.20 across c and 0.03 along c). The first transition at that point whose mean Kane energy is 1 eV or more lies 2.26 eV higher. But absorption is strong just above that gap, so the transition across the least direct gap doesn't describe the edge.", "Up to 8 eV, the mean ε₂, smoothed, has 5 peaks, of which the lowest in energy and the most prominent are 12 at 0.8 eV, 7.1 at 2.1 eV, 13 at 4.3 eV and 12 at 6.0 eV.", "Light of 589 nm lies above the direct gap, so the index there is the real part of a complex one, which we haven't tested and which can change fast with the wavelength. The mean index doesn't rise from 656 nm to 486, where it is 3.93 and 3.69, so it has no Abbe number.", "Sunlight (AM1.5G) offers 61.1 mA/cm² above the band gap of 0.67 eV, of which a film 500 nm thick on a mirror, with no reflection at its front, absorbs 39.1. With only the radiative loss of a perfect absorber with that gap, a film's efficiency would be 14.0%. That is as uncertain as the absorption near the edge.", "The shift exceeds the gap that it corrects, so the strength of the absorption near the edge is uncertain. Where that absorption is strong, the index is uncertain too, even at long wavelengths. In a magnet one shift for all transitions is crude, and those within an ion's own shell, which colour many such crystals, are missing.", "The remaining notes are on the crystal's structure and ground state.", "Without a U, the gap in r²SCAN of a compound with moments on an open d shell can be several times too narrow."]}, "run_times": {"this_property": ["HSE06 single point with band energies (13 atoms, 3×3×3 k-mesh, bands at 5 k-points, spin-polarised): 55 s on 16 vCPUs (AMD EPYC).", "PBEsol+U single point, 2 runs (13 atoms, 16 k-points, spin-polarised): 15 to 31 s each on 4 vCPUs (AMD EPYC).", "PBEsol+U search for the lowest filling of the orbitals (13 atoms, 16 k-points, spin-polarised, light settings): 5.4 min on 4 vCPUs (AMD EPYC).", "PBEsol+U single point (13 atoms, 16 k-points, spin-polarised): 12 s on 4 vCPUs (AMD EPYC).", "HSE06 single point with band energies (13 atoms, 3×3×3 k-mesh, bands at 5 k-points, spin-polarised): 3.3 min on 16 vCPUs (AMD EPYC).", "r²SCAN single point with independent-particle optics, 2 runs (13 atoms, 256 k-points, spin-polarised): 47 s (1 k-point for the optics, 36 empty bands) and 6.8 min (67 empty bands) on 16 vCPUs (AMD EPYC).", "Together these used 3.6 vCPU-hours."]}}